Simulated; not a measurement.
{"formula": "K2HfSe3", "space_group": "Cmcm", "property": "spin–orbit splittings at the band edges", "method": {"name": "r²SCAN with spin–orbit coupling", "program": "dft", "known_error": "In our tests on 11 semiconductors with no atom heavier than tellurium, r²SCAN's split-off energies were typically 5% under the measured ones (in Carrier and Wei, arXiv:cond-mat/0403409), while its gaps are usually too narrow, and its spin splittings have had only one test against measurement (Sakano et al., arXiv:1205.3005)."}, "notes": ["The bands, and so the gap, were made self-consistent with spin–orbit coupling, with no atom moved.", "The crystal has an inversion, which with time reversal keeps every level twofold, so no band's spins are split.", "Coordinates of k are in the reciprocal axes of the conventional cell.", "The remaining notes are on the crystal's structure and ground state.", "The gap in r²SCAN+rVV10 is typically 20 to 30% too narrow, by our tests."], "caution": "The crystal's structure or ground state is in some doubt; see the notes after the results.", "structure": {"cell": {"a": 12.214, "b": 8.727, "c": 7.068}, "sites": [["K", "8g", 0.16, 0.1689, 0.25], ["Hf", "4c", 0, 0.5872, 0.25], ["Se", "4c", 0, 0.8669, 0.25], ["Se", "8e", 0.3529, 0, 0]], "relaxed_in": "r²SCAN+rVV10", "starting_structure": "a calculated one from the Alexandria database"}, "values": {"r²SCAN_gap_without_the_coupling_eV": 1.71, "r²SCAN_gap_with_the_coupling_eV": 1.7, "valence_top_at": "zone-boundary point k = (1, 0, 0)", "conduction_bottom_at": "zone-boundary point k = (1, 0, 0)", "valence_spin_splitting_meV": 0, "valence_spin_splitting_coefficient_α_eV_Å": 0, "conduction_spin_splitting_meV": 0, "conduction_spin_splitting_coefficient_α_eV_Å": 0}, "ground_state": {"method": "r²SCAN+rVV10", "program": "dft", "energy_above_hull_meV_per_atom": 27, "magnetic_order": "none"}, "notes_on_the_results": {"notes": ["Without the coupling, neither edge is a threefold level that lies clear of the other bands, so no split-off energy is given.", "The remaining notes are on the crystal's structure and ground state.", "The crystal lies 27 meV per atom above another structure of this formula, one from OQMD in space group C2/m."]}, "run_times": {"this_property": ["r²SCAN single point, 2 runs (12 atoms): 13 s (36 k-points) and 35 s (120 k-points) on 4 vCPUs (Intel Xeon).", "r²SCAN single point with band energies (12 atoms, 36 k-points, bands at 58 k-points): 13 s on 16 vCPUs (Intel Xeon).", "r²SCAN single point with band energies (12 atoms, 36 k-points, bands at 4 k-points): 21 s on 4 vCPUs (Intel Xeon).", "r²SCAN+SOC single point with band energies (12 atoms, 36 k-points, with a search for the band edges over many further k-points): 20 s on 16 vCPUs (Intel Xeon).", "Together these used 13 vCPU-minutes."]}}